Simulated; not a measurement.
{"formula": "HfAl4C4", "space_group": "P-3m1", "property": "barrier to an atom's migration", "of": {"atom": "Al", "mechanism": "interstitial", "path": "the easiest"}, "method": {"name": "r²SCAN in a supercell, on paths from nudged elastic bands in the learned potential PET-OMat", "program": "The DFT code, with UPET 0.3.1 and ASE 3.30 for the paths"}, "notes": ["The barrier is the least energy, above the lowest form of one isolated interstitial, at which the hops that were found join into an endless path. The energy to make the interstitial, its binding to other defects, and zero-point motion are left out.", "The potential's own figures, the hops' lengths and the size corrections come from structures that the learned potential PET-OMat relaxed and DFT didn't. The potential was trained on PBE.", "Each energy has its own size correction, for the strain between the defect and its periodic copies, which the potential finds in a cell of 252 atoms. The nearest copies lie hardly farther off in the larger cell, so it shows only part of the strain.", "Within one search, any second potential only recalculates the energies, with no atom moved, and its figures aren't given here.", "The search follows a limited number of forms and hops, and can miss a lower path.", "Fixed settings of the search for hops, unless a run says otherwise: BFGS relaxes the defect's forms to 0.015 eV/Å or for 150 steps, whichever comes first. Each hop is first relaxed halfway along, in up to 5 of the roomiest ways past the atoms in between. Only hops that may bear on a barrier, and a few more, get a band, by one of those ways. Another way gets one only if its middle lies below that band's top, so a lower way can be missed. A band starts with 5 to 9 images between its ends, and has springs of 1 eV/Å² and the improved tangent. FIRE moves it to 0.3 eV/Å or for 25 steps, and then, with its top image climbing and looser limits for the others, to 0.04 eV/Å or for 80 steps. A band that passes a resting place is split there. A top image that hasn't settled is then moved on its own, by BFGS. A hop is given up if its ends relax to other places, if over 0.12 eV/Å is left on its top image, or if an atom jumps over 2.2 Å between images. In a larger cell BFGS relaxes each form and saddle to 0.01 eV/Å or for 110 steps, with a saddle kept from moving along its band. Any band still running 120 minutes into the search is stopped, and so is any relaxation at 180 minutes.", "Fixed settings of DFT's correction of a hop: it takes up to 10 quasi-Newton steps, which start from the potential's force constants and move no atom over 0.2 Å. They end once the next is predicted to change the energy by under 0.02 eV, or 0.06 after the last that is allowed, and that change is added. A saddle whose first forces reach 0.15 eV/Å (rms) is also tested by a step off it, if any step is left.", "The values leave out spin–orbit coupling."], "values": {"barrier_eV": 1.28, "path_crosses_the_crystal": "in the ab plane", "hops_calculated_in_DFT": [{"between": "form A and form A", "atoms_move_by_Å": [2.17, 2.17], "saddle_above_the_lowest_form_eV": 1.28}, {"between": "form C and form C", "atoms_move_by_Å": [2.28, 2.28], "saddle_above_the_lowest_form_eV": 1.36}], "neighbours_of_the_atom_that_moves_farthest": {"at_the_limiting_saddle": "3 C at 1.97 to 2.19 Å, 3 more C at 2.46 to 2.85 Å and 1 Hf at 2.86 Å", "nearest_other_atom_there": "Al at 2.45 Å", "nearest_C_there_had_they_not_moved": "2.00 to 2.34 Å"}, "size_correction_in_the_barrier_eV": 0.0, "by_the_learned_potential_alone": {"barrier_eV": 1.15, "energies_along_the_limiting_hop_without_size_correction_eV": [0.0, 0.51, 1.0, 1.15, 0.96, 0.46, 0.0], "limiting_hop_bows_by_Å": 0.2}}, "structure": {"cell": {"a": 3.326, "c": 21.924}, "sites": [["Hf", "2d", "1/3", "2/3", 0.0608], ["Al", "2c", 0, 0, 0.165], ["Al", "2c", 0, 0, 0.3514], ["Al", "2d", "1/3", "2/3", 0.5454], ["Al", "2d", "1/3", "2/3", 0.7322], ["C", "1a", 0, 0, 0], ["C", "1b", 0, 0, 0.5], ["C", "2c", 0, 0, 0.2531], ["C", "2d", "1/3", "2/3", 0.6328], ["C", "2d", "1/3", "2/3", 0.8768]], "relaxed_in": "r²SCAN", "starting_structure": "a calculated one from the Materials Cloud three-dimensional crystals database, as copied in the data set Massive Atomic Diversity"}, "ground_state": {"method": "r²SCAN", "program": "dft", "energy_above_hull_meV_per_atom": 12, "magnetic_order": "none"}, "notes_on_the_results": {"notes": ["The supercell has 126 atoms and repeats every 8.8 Å, with the crystal's lattice held. The interstitial is neutral, since the crystal is a metal. PET-MAD was tried first, but didn't reach the saddle of a hop that might decide the barrier.", "As the potential relaxes it, without DFT, the interstitial can rest in several forms. Form A is at (0.33, 0.67, 0.21), with 3 C at 2.00 Å and 6 Al at 2.42 to 2.48 Å. Form B, which is 0.27 eV higher, is at (0.27, 0.55, 0.31), with 5 C at 2.00 to 2.33 Å and 6 Al at 2.43 to 2.57 Å. Form C, which is 0.34 eV higher, is at (0.33, 0.67, 0.40), with 3 C at 1.92 Å and 6 Al at 2.43 to 2.49 Å.", "On the potential's interstitial and saddle, r²SCAN found forces of 0.16 eV/Å (rms). Relaxing them in r²SCAN moved atoms by up to 0.03 Å. That took 1 step for the interstitial and 1 step for the saddle.", "Of 15 candidate hops, the potential has a finished band for 8. With no correction for the cell's size, it has the limiting hop's top at 1.15 eV. The lowest hop that this calculation left to the potential is one from form B to form C, of 2.01 Å along ⟨1 −1 2⟩, with its top at 1.44 eV. Those with no finished band include one from form B to form C, in which 2 atoms move, by 2.18 and 1.85 Å, whose roughly relaxed middle lies at 1.63 eV.", "No barrier is given for all three directions, since the search in the learned potential found no path in all three directions among the hops of up to 6.3 Å that it screened. Longer hops, and paths by way of any but the lowest few resting places, weren't tried."]}, "run_times": {"this_property": ["The learned potential PET-MAD, relaxations and nudged elastic bands for an interstitial's hops, then single points of the smaller cell in PET-OMat (127 atoms, at least 20 paths, minima and saddles relaxed again with 253 atoms): 2.0 h on 16 vCPUs (AMD EPYC).", "The learned potential PET-OMat, relaxations and nudged elastic bands for an interstitial's hops, then single points of the smaller cell in PET-MAD (127 atoms, at least 8 paths, minima and saddles relaxed again with 253 atoms): 36 min on 16 vCPUs (AMD EPYC).", "The learned potential PET-OMat, finite-difference Hessian to precondition DFT's steps, 3 runs (127 atoms): 2.4 to 2.5 min each on 4 vCPUs (AMD EPYC), summing to 7.3 min.", "r²SCAN single point, 9 runs (127 atoms, 40 k-points): 2.3 to 3.2 min each on 16 vCPUs (AMD EPYC), summing to 25 min.", "Together these used 49 vCPU-hours."]}}